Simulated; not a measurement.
{"formula": "Co2(SO4)3", "space_group": "R-3c", "property": "effective masses", "method": {"name": "r²SCAN+U without spin–orbit coupling or phonons, as the bare bands' conductivity masses, averaged over each edge's carriers at 300 K", "program": "The DFT code and BoltzTraP2 26.3.1"}, "notes": ["A carrier's mass is the harmonic mean over directions.", "The distance to the next band is the least at one k-point, among the states within 0.1 eV of the edge.", "The moments are held in their order, which a real crystal may have lost at 300 K. Another order, even of nearly the same energy, can halve or double a heavy mass.", "These masses can depend strongly on the U, and with the same U two codes differed by a quarter in one of our tests. Real carriers in such a crystal may hop as small polarons, which are left out.", "Coordinates of k are in the reciprocal axes of the conventional cell.", "The remaining notes are on the crystal's structure and ground state.", "In our tests on oxides, the gap in r²SCAN with a U missed measured ones by 0.5 eV on average, and was about as often too wide as too narrow.", "r²SCAN+U can choose the wrong magnetic order, or give one to a crystal that really has none."], "caution": "Some of these results are doubtful; see the notes after them.", "structure": {"cell": {"a": 8.523, "c": 20.831}, "sites": [["Co", "12c", 0, 0, 0.1412], ["S", "18e", 0.2925, 0, 0.25], ["O", "36f", 0.009, 0.201, 0.1914], ["O", "36f", 0.0226, 0.193, 0.9167]], "relaxed_in": "r²SCAN+U (U = 2.3 eV on Co)", "starting_structure": "a calculated one from the Alexandria database"}, "values": {"electron_mass_mₑ": 9.4, "electron_masses_by_direction_mₑ": {"in the ab plane": 13, "along c": 5.9}, "electron_density_of_states_mass_mₑ": 9.5, "effective_density_of_conduction_states_at_300_K_per_cm3": 7.4e+20, "conduction_bottom_at": "near k = (0, 0, 0.4)", "distance_to_the_next_conduction_band_of_its_spin_eV": 0.0, "hole_mass_mₑ": 2.4, "hole_masses_by_direction_mₑ": {"in the ab plane": 1.7, "along c": 20}, "hole_density_of_states_mass_mₑ": 2.9, "effective_density_of_valence_states_at_300_K_per_cm3": 1.2e+20, "valence_top_at": "near k = (0, 0, 0.4)", "distance_to_the_next_valence_band_of_its_spin_eV": 0.14}, "ground_state": {"method": "r²SCAN+U", "program": "dft", "energy_above_hull_meV_per_atom": 42, "magnetic_order": "antiferromagnetic", "kind_of_order_is_decided_in_this_method": false}, "notes_on_the_results": {"notes": ["The gap of these bands, 0.99 eV, is well under HSE06's, 2.16, but HSE06 can overstate the gaps of such compounds, so either may be the nearer.", "The remaining notes are on the crystal's structure and ground state.", "Another structure of this formula, one built by analogy with a form of Fe₂S₃O₁₂, in space group P-1, lies 13 meV per atom below the crystal."], "on_the_method": {"known_error": "We have no test on magnets or on bands as narrow as its electrons', whose masses depend strongly on the functional and the U, and whose real carriers often hop as small polarons."}}, "run_times": {"this_property": ["r²SCAN+U single point with band energies, 6 runs (34 atoms, 108 k-points, spin-polarised): from 29 s (bands at 1 k-point) to 4.1 min (bands at 320 k-points) on 16 vCPUs (AMD EPYC), summing to 12 min.", "BoltzTraP2, band interpolation and Boltzmann transport (34 atoms, 24 bands, 177 irreducible k-points): 12 s on 4 vCPUs (AMD EPYC).", "Together these used 3.3 vCPU-hours."]}}